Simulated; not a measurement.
{"formula": "C20H28N6O6", "space_group": "P-1", "property": "relaxed structure and formation energy", "method": {"name": "r²SCAN+rVV10", "program": "dft", "known_error": "On molecular and organic crystals with hydrogen in our tests, none with a Hubbard U, it put 14 formation energies 0.1 eV per atom below their measured enthalpies, and made volumes 5% too small, on average. Its competing phases and elements may have used any of our builds. Put on one zero, their energies agreed within 0.13 meV per atom in nine of ten, but about one magnetic run in fifty ended in another state."}, "notes": ["The hull is built from a list of measured and predicted phases of these elements, in the same method. Most of those were relaxed by a learned potential and then loosely by DFT, which in a few left the potential's cell as it was.", "The formation energy leaves out zero-point energy, which matters with so much hydrogen, and in our tests those of compounds rich in N–H bonds lay 0.06 to 0.19 eV per atom below their measured enthalpies.", "The cohesive energy is relative to free atoms, and not to free molecules.", "An organic compound can lie far above the hull and still keep, since its bonds change only over high barriers.", "The groups are judged by their atoms' distances, and leave out bonds to metals.", "A label such as C1 counts that element's sites, in the structure's order.", "The formation energy is relative to graphite, H₂ molecules, O₂ molecules and N₂ molecules.", "Our list of phases has no other structure of this formula, so none was compared.", "In a crystal of molecules, the gap in r²SCAN+rVV10 was typically 35 to 45% narrower than by G₀W₀ in our tests."], "structure": {"cell": {"a": 4.909, "b": 5.15, "c": 20.157, "alpha": 88.41, "beta": 82.47, "gamma": 90.43}, "sites": [["C", "2i", 0.0036, 0.4692, 0.3337], ["C", "2i", 0.0791, 0.0094, 0.03], ["C", "2i", 0.0811, 0.7063, 0.4357], ["C", "2i", 0.1543, 0.4961, 0.387], ["C", "2i", 0.1661, 0.7458, 0.0554], ["C", "2i", 0.2631, 0.12, 0.2995], ["C", "2i", 0.3206, 0.7577, 0.1161], ["C", "2i", 0.3957, 0.5134, 0.8108], ["C", "2i", 0.4157, 0.1518, 0.3523], ["C", "2i", 0.4346, 0.4932, 0.1324], ["H", "2i", -0.0148, 0.6187, 0.0675], ["H", "2i", 0.0459, 0.8926, 0.9292], ["H", "2i", 0.1615, 0.4004, 0.6746], ["H", "2i", 0.1273, 0.7212, 0.7722], ["H", "2i", 0.1834, 0.8256, 0.1593], ["H", "2i", 0.2624, 0.1325, 0.0161], ["H", "2i", 0.2234, 0.902, 0.5106], ["H", "2i", 0.3112, -0.0337, 0.2642], ["H", "2i", 0.2667, 0.3516, 0.1454], ["H", "2i", 0.296, 0.651, 0.0148], ["H", "2i", 0.448, 0.6725, 0.4709], ["H", "2i", 0.4412, 0.5844, 0.9115], ["H", "2i", 0.417, 0.978, 0.6403], ["H", "2i", 0.4898, 0.8996, 0.1068], ["O", "2i", 0.1379, 0.1747, 0.5656], ["O", "2i", 0.2336, 0.7187, 0.8125], ["O", "2i", 0.4084, 0.3531, 0.7671], ["N", "2i", 0.0589, 0.2809, 0.2902], ["N", "2i", 0.2591, 0.7522, 0.4783], ["N", "2i", 0.3626, 0.3395, 0.396]], "relaxed_in": "r²SCAN+rVV10", "before_relaxation": {"source": "a measured one from the Crystallography Open Database", "space_group": "P-1", "cell": {"a": 5.091, "b": 5.437, "c": 20.3, "alpha": 88.78, "beta": 83.38, "gamma": 86.98}, "sites": [["C", "2i", 0.0095, 0.4781, 0.3362], ["C", "2i", 0.0637, 0.0048, 0.0317], ["C", "2i", 0.086, 0.7134, 0.4356], ["C", "2i", 0.1581, 0.5076, 0.388], ["C", "2i", 0.1869, 0.7632, 0.0532], ["C", "2i", 0.2693, 0.1427, 0.3028], ["C", "2i", 0.3178, 0.7658, 0.1165], ["C", "2i", 0.3913, 0.4903, 0.8112], ["C", "2i", 0.4186, 0.1742, 0.3542], ["C", "2i", 0.4531, 0.5204, 0.1308], ["H", "2i", 0.0506, 0.6439, 0.0588], ["H", "2i", 0.0694, 0.938, 0.9331], ["H", "2i", 0.1328, 0.4113, 0.6688], ["H", "2i", 0.142, 0.697, 0.777], ["H", "2i", 0.185, 0.8079, 0.1532], ["H", "2i", 0.1992, 0.1248, 0.026], ["H", "2i", 0.229, 0.877, 0.5034], ["H", "2i", 0.313, 0.0116, 0.2743], ["H", "2i", 0.3193, 0.399, 0.1379], ["H", "2i", 0.3185, 0.706, 0.0176], ["H", "2i", 0.411, 0.68, 0.4732], ["H", "2i", 0.4289, 0.5276, 0.9083], ["H", "2i", 0.4388, 0.9363, 0.641], ["H", "2i", 0.4471, 0.8917, 0.1126], ["O", "2i", 0.1283, 0.1695, 0.5653], ["O", "2i", 0.2286, 0.6878, 0.8122], ["O", "2i", 0.4129, 0.3442, 0.7673], ["N", "2i", 0.0641, 0.2957, 0.2931], ["N", "2i", 0.2608, 0.7579, 0.4765], ["N", "2i", 0.3667, 0.3565, 0.3971]]}}, "values": {"formation_energy_eV_per_atom": -0.303, "energy_above_hull_meV_per_atom": 157, "cohesive_energy_eV_per_atom": 4.73, "band_gap_eV": 2.87, "gap_is_direct": false, "least_direct_gap_eV": 2.92, "density_g_per_cm3": 1.47, "volume_Å3_per_atom": 8.42, "magnetic_order": "none", "covalent_groups_of_non_metals_per_formula_unit": {"C5H5N3O": 2, "C10H18O4": 1}, "dimensions_of_bonding": 0, "is_polar": false, "nearest_neighbours_Å": {"H–N": 1.01, "H–O": 1.02, "C–H": 1.08, "C–O": 1.22, "C–N": 1.33}, "neighbours": {"C1, C6 and C9": "1 H at 1.08 to 1.09 Å, 1 N at 1.33 Å and 1 C at 1.39 Å (N–C–C 121 to 122°)", "C2, C5, C7 and C10": "2 H at 1.09 to 1.10 Å (105 to 106° apart) and 2 C at 1.50 to 1.52 Å (C–C–C 111 to 115°)", "C3": "1 O at 1.24 Å, 1 N at 1.33 Å (O–C–N 124°) and 1 C at 1.50 Å", "C4": "1 N at 1.33 Å and 2 C at 1.39 and 1.50 Å", "C8": "2 O at 1.22 and 1.33 Å (123° apart) and 1 C at 1.50 Å", "H1, H2, H3, H5, H6, H8, H9, H10, H12, H13 and H14": "1 C at 1.08 to 1.10 Å", "H4": "1 O at 1.02 Å, facing 1 N at 1.65 Å (O–H···N 177°)", "H7": "1 N at 1.03 Å, facing 1 O at 1.83 Å (N–H···O 176°)", "H11": "1 N at 1.01 Å, facing 1 O at 2.20 Å (N–H···O 134°)", "O1 and O3": "1 C at 1.22 to 1.24 Å", "O2": "1 H at 1.02 Å and 1 C at 1.33 Å", "N1 and N3": "2 C at 1.33 Å (117 to 118° apart)", "N2": "2 H at 1.01 and 1.03 Å (119° apart) and 1 C at 1.33 Å"}, "lowest_mixture_of_other_formulas": [{"formula": "NH3·H2O", "space_group": "Pbca", "share_of_atoms": 0.583, "formation_energy_eV_per_atom": -0.675}, {"formula": "C", "share_of_atoms": 0.325}, {"formula": "NH4CH2O2N", "space_group": "Ibam", "share_of_atoms": 0.092, "formation_energy_eV_per_atom": -0.731, "structure_is_from": "the Materials Project"}], "energy_above_that_mixture_meV_per_atom": 157}, "measured": ["Measured at an unlisted temperature: a = 5.091 Å, b = 5.437 Å, c = 20.300 Å, α = 88.78°, β = 83.38° and γ = 86.98° (Wang et al., CrystEngComm, 2015; COD 7218807). The relaxed volume is 9.4% smaller. In the measured cell, the relaxed fractional coordinates put every atom but H within 0.18 Å of its measured place, and every H within 0.40 Å. A measured place of H is often rough, above all where it was found with X-rays, which hardly see H and put it too near the atom that it is bonded to."], "notes_on_the_results": {"notes": ["DFT reaches this structure both by itself and after a learned potential has taken the relaxation's first steps. No distortion of lower symmetry was looked for, except any that an order of spins or orbitals brings, so the crystal may be unstable against one.", "Its volume ends 9% smaller than in the measured structure from which it began. The calculation leaves out thermal and zero-point expansion.", "The strongest bonds, judged by their lengths, form separate C₁₀H₁₈O₄ and C₅H₅ON₃ groups, and the shortest contact between those is H–N at 1.65 Å. Between atoms other than H it is O–N at 2.67 Å.", "No moments survive from a start with parallel spins.", "The band gap is indirect, from the zone-boundary point k = (0.5, 0, 0.5) to the zone-boundary point k = (0, 0.5, 0.5). The least direct gap lies at the zone-boundary point k = (0, 0.5, 0.5). Here k is in the reciprocal axes of the conventional cell."]}, "run_times": {"relaxation_and_ground_state": ["The learned potential PET-MAD, first guess at the structure, which DFT may not use (60 atoms): 54 s on 4 vCPUs (AMD EPYC).", "r²SCAN+rVV10 single point, 2 runs (60 atoms, spin-polarised): 10 s (24 k-points) and 11 s (25 k-points) on 16 vCPUs (AMD EPYC).", "r²SCAN+rVV10 relaxation, 5 runs (60 atoms): from 11 s (24 k-points, 2 steps) to 26 s (25 k-points, 14 steps) on 16 vCPUs (AMD EPYC), summing to 87 s.", "r²SCAN+rVV10 single point with band energies, 3 runs (60 atoms, 24 k-points): from 8 s (bands at 30 k-points) to 28 s (bands at 44 k-points) on 16 vCPUs, summing to 54 s.", "Together these used 47 vCPU-minutes."]}}